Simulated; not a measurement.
{"formula": "SrCuZn(PO4)2", "space_group": "P-1", "property": "effective masses", "method": {"name": "r²SCAN without spin–orbit coupling or phonons, as the bare bands' conductivity masses, averaged over each edge's carriers at 300 K", "program": "The DFT code and BoltzTraP2 26.3.1", "known_error": "We have no test on magnets or on bands as narrow as its electrons' and holes', whose masses depend strongly on the functional, and whose real carriers often hop as small polarons."}, "notes": ["A carrier's mass is the harmonic mean over directions.", "The distance to the next band is the least at one k-point, among the states within 0.1 eV of the edge.", "The moments are held in their order, which a real crystal may have lost at 300 K. Another order, even of nearly the same energy, can halve or double a heavy mass.", "Values are capped at 50 mₑ. A heavier mass is only rough, and the interpolation's noise can make it far too light.", "Coordinates of k are in the reciprocal axes of the conventional cell.", "The remaining notes are on the crystal's structure and ground state.", "r²SCAN can choose the wrong magnetic order, or give one to a crystal that really has none."], "caution": "Some of these results are doubtful; see the notes after them.", "structure": {"cell": {"a": 5.56, "b": 6.684, "c": 9.126, "alpha": 109.11, "beta": 102.11, "gamma": 99.53}, "sites": [["Sr", "2i", 0.2443, 0.2004, 0.4402], ["Cu", "2i", 0.1368, 0.8496, 0.0446], ["Zn", "2i", 0.4988, 0.405, 0.1408], ["P", "2i", 0.1045, 0.5758, 0.2603], ["P", "2i", 0.3413, 0.0248, 0.7981], ["O", "2i", 0.1209, 0.9307, 0.8552], ["O", "2i", 0.1261, 0.4069, 0.0998], ["O", "2i", 0.1499, 0.8013, 0.2476], ["O", "2i", 0.1569, 0.481, 0.7095], ["O", "2i", 0.2436, 0.9877, 0.6214], ["O", "2i", 0.318, 0.5635, 0.3911], ["O", "2i", 0.4439, 0.0984, 0.1762], ["O", "2i", 0.4609, 0.2707, 0.9054]], "relaxed_in": "r²SCAN", "starting_structure": "a calculated one from the Materials Project"}, "values": {"electron_mass_mₑ": 28, "electron_masses_by_direction_mₑ": {"at 11° from [110]": 13, "at 16° from the normal to the ab plane": 50, "at 21° from [1−10]": "over 50"}, "electron_density_of_states_mass_mₑ": 18, "effective_density_of_conduction_states_at_300_K_per_cm3": 1.9e+21, "conduction_bottom_at": "zone-boundary point k = (0, 0.5, −0.5)", "distance_to_the_next_conduction_band_of_its_spin_eV": 2.49, "hole_mass_mₑ": 8.3, "hole_masses_by_direction_mₑ": {"at 2° from a": 2.9, "at 12° from b": 46, "normal to the ab plane": "over 50"}, "hole_density_of_states_mass_mₑ": 11, "effective_density_of_valence_states_at_300_K_per_cm3": 8.6e+20, "valence_top_at": "zone-boundary point k = (0, 0.5, −0.5)", "distance_to_the_next_valence_band_of_its_spin_eV": 0.26}, "ground_state": {"method": "r²SCAN", "program": "dft", "energy_above_hull_meV_per_atom": 14, "magnetic_order": "antiferromagnetic", "kind_of_order_is_decided_in_this_method": false}, "notes_on_the_results": {"notes": ["Electrons, whose edge lies at the zone-boundary point k = (0, 0.5, −0.5): 13.1 mₑ at 11° from [110], 49.6 at 16° from the normal to the ab plane and 100 at 21° from [1−10], with a harmonic mean of 28.3. Their density-of-states mass, with all bands and valleys, is 17.9 mₑ. At the edge's own wavevector, the next band of its spin lies 3.75 eV higher. Among the states within 0.1 eV of the edge, that vertical distance falls to about 2.49 eV.", "Holes, whose edge lies at the zone-boundary point k = (0, 0.5, −0.5): 2.94 mₑ at 2° from a, 46.3 at 12° from b and 2200 normal to the ab plane, with a harmonic mean of 8.29. Their density-of-states mass, with all bands and valleys, is 10.5 mₑ. At the edge's own wavevector, the next band of its spin lies 0.32 eV lower. Among the states within 0.1 eV of the edge, that vertical distance falls to about 0.26 eV.", "HSE06 puts the conduction bottom at zone-boundary point k = (0, 0.5, 0), so the electrons' masses may differ from these.", "HSE06 puts the valence top at zone-boundary point k = (0, 0, 0.5), so the holes' masses may differ from these.", "The gap of these bands, 1.64 eV, is well under HSE06's, 4.25, but HSE06 can overstate the gaps of such compounds, so either may be the nearer.", "The remaining notes are on the crystal's structure and ground state.", "The magnetic order is undecided, since the lowest states are too close to rank with confidence.", "The gap depends on the order: in r²SCAN and on the same k-points, another state, with a net moment of 1.0 μB per formula unit, has a gap that is 0.10 eV narrower.", "Without a U, the gap in r²SCAN of a compound with moments on an open d shell can be several times too narrow."]}, "run_times": {"this_property": ["r²SCAN single point with band energies, 5 runs (26 atoms, 140 k-points, spin-polarised): from 94 s (bands at 2 k-points) to 2.6 min (bands at 320 k-points) on 16 vCPUs (AMD EPYC), summing to 11 min.", "BoltzTraP2, band interpolation and Boltzmann transport (26 atoms, 6 bands, 360 irreducible k-points): 4 s on 4 vCPUs (Intel Xeon).", "Together these used 2.9 vCPU-hours."]}}